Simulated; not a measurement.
{"material": "amorphous SiO₂/largely crystalline HfO₂ with an oxide layer of 75% Y and 25% Lu", "family": "dipole layers between amorphous silica and largely crystalline hafnia", "design": {"dopant": "Y", "codopant": "Lu", "share": 25}, "added_cations_1e14_per_cm2": {"Lu": 1.81, "Y": 5.44}, "method": "Learned potentials made this structure. NEP89 quenched the two films, and PET-MAD relaxed them, and then, with every mass set to 25 u, melted the middle of the stack at 5000 K, held it at 3200 K for 4.5 ps, cooled it to 1400 K in 9 ps and then to 100 K, and relaxed it. r²SCAN at 500 eV (PAW, Γ point, dipole correction) then relaxed it for up to 12 steps, towards 0.12 eV/Å. Atoms tagged 0 stayed where the potentials put them, and those tagged 2 moved as one body. The undoped stacks' and crystalline oxides' values were calculated beforehand in the DFT code, with the same PAW files. A threshold shift is the vacuum step of a blank, which is the same stack with a layer of HfO₂, less this stack's.", "check_against_measurements": "This method missed its check: for six elements, differences between mean shifts were 0.32 V off, where 0.25 was allowed and predicting no change gives 0.44. That supports a large change's direction, and not its size. The other quantities are unchecked. No measured shift was compared for Lu. Measured with Y alone, in other stacks: −0.14 V for 0.1 nm of its oxide, and −0.22 V for 0.7 nm (Zheng et al., IEEE Transactions on Electron Devices, 2022).", "limits": "There is no silicon channel, gate metal or fixed charge, and the layer was put at the interface by hand. The potentials have no explicit long-range electrostatics. PET-MAD's energies favour large dipoles more than r²SCAN's do, so it probably exaggerates differences between layers. The slab's free faces can set its gap. The melt's height is fixed by an assumed volume for each oxide, which the added thickness mostly repeats.", "note": "This is one small glass. Its step scatters from glass to glass by 0.6 to 1.2 V, depending on the layer, so only the mean of many is a prediction. A state's shares are as the DFT code divides it among the atoms, and another division would give other shares.", "zero_of_the_shifts": "The blank only adds HfO₂ to HfO₂, which should shift nothing, yet its vacuum step lies 0.26 ± 0.05 V from that of the stack with no layer, for an unknown cause. So the zero of these shifts is unsure by about that much, and those from the blank were mostly more negative than the measured ones.", "threshold_shift_of_all_cells_V": {"mean": -0.288, "standard_error": 0.077, "cells": 128, "mean_from_the_stack_with_no_layer": -0.024}, "r2SCAN": {"vacuum_step_hafnia_less_silica_eV": -2.113, "slab_gap_eV": 4.098, "highest_filled_state_shares": {"Si": 0.03, "O": 0.93, "Hf": 0.0, "Lu": 0.01, "Y": 0.02}, "lowest_empty_state_shares": {"Si": 0.0, "O": 0.4, "Hf": 0.6, "Lu": 0.0, "Y": 0.0}, "threshold_shift_V": 0.508, "largest_force_left_eV_per_angstrom": 0.119, "dopants": {"Lu": {"effective_coordination_number": 5.35, "oxygen_bond_angstrom": 2.213, "share_of_its_oxygens_on_Si": 0.45, "share_of_its_oxygens_on_Hf": 0.55}, "Y": {"effective_coordination_number": 4.78, "oxygen_bond_angstrom": 2.24, "share_of_its_oxygens_on_Si": 0.65, "share_of_its_oxygens_on_Hf": 0.35}}, "Si_O_Si_bridges": 40, "oxygens_on_one_Si": 16, "O_O_bonds": 0}, "structure_from_the_learned_potentials": {"cell_angstrom": [10.5, 10.5, 29.0], "elements": "Si Si O O Si O O Si O Si Si Si O O O O Si Si O O O O Si O O O O O Si O Si O O O O O Si O Si O Si O O O O O O O O O Si O Si Si Si Si O Si O O O O O Si Si O O O O O O Si O Hf O Hf O O O O O O O O O Hf O Hf Hf O O O O O O Hf Hf O Hf Hf O O O O O O Hf Hf O Hf Hf Hf O O Hf O Hf O O Hf O Hf O O Hf Hf O Hf O O O O O O Hf O O O O Hf O Hf O O O O Lu O O O Y Lu Y O Y O O O O O O Y Y Y", "tags": "01100001000110100010110101011010010101101011100000010111000111101101010122212111112121121221121211112112222111212221222222221211222111221122111111111111111111111111", "positions_angstrom": [[4.136, 7.156, 6.318], [5.997, 10.025, 13.267], [7.589, 1.997, 10.813], [8.192, 3.64, 8.636], [0.783, 10.255, 5.97], [3.46, 0.611, 9.002], [5.888, 6.121, 8.536], [4.017, 6.357, 11.64], [10.328, 5.417, 7.915], [1.398, 2.364, 6.463], [1.23, 7.497, 5.889], [7.796, 7.629, 13.46], [7.249, 0.296, 14.073], [1.045, 3.868, 6.039], [2.606, 2.807, 10.039], [9.166, 0.664, 8.835], [3.33, 0.616, 7.394], [4.938, 7.411, 8.933], [4.578, 5.314, 15.522], [4.761, 0.127, 6.855], [2.28, 5.408, 14.545], [7.599, 6.119, 14.101], [5.347, 4.935, 7.514], [3.065, 0.815, 11.764], [4.253, 4.158, 8.424], [6.436, 8.477, 13.096], [7.31, 9.97, 7.071], [1.276, 6.348, 9.86], [9.377, 8.167, 10.993], [4.71, 5.647, 6.199], [8.451, 3.277, 10.171], [0.608, 2.029, 7.844], [0.932, 1.259, 5.334], [1.073, 0.648, 10.056], [3.703, 7.352, 7.877], [3.934, 4.895, 10.966], [5.804, 9.42, 7.139], [5.151, 2.644, 10.443], [10.24, 1.747, 14.791], [8.168, 1.87, 6.689], [10.493, 1.494, 9.233], [9.794, 10.191, 6.566], [4.646, 10.15, 14.163], [5.924, 0.393, 11.881], [2.589, 6.975, 12.006], [0.265, 6.257, 5.446], [1.03, 7.616, 7.518], [5.348, 8.243, 6.071], [2.071, 10.156, 6.988], [5.714, 8.797, 8.643], [7.937, 3.423, 7.063], [9.957, 2.613, 10.304], [8.584, 0.428, 7.313], [2.616, 1.172, 10.293], [3.976, 3.66, 9.947], [1.124, 6.644, 11.474], [6.418, 3.913, 6.886], [10.377, 4.962, 6.352], [2.784, 7.264, 5.461], [4.679, 7.34, 10.526], [8.796, 9.63, 11.183], [8.225, 4.489, 11.131], [1.098, 2.379, 15.418], [0.256, 6.779, 8.683], [6.099, 2.011, 11.574], [8.496, 7.201, 12.032], [2.973, 2.084, 6.765], [9.512, 7.564, 9.448], [0.846, 8.879, 5.119], [0.38, 5.474, 12.243], [8.918, 4.305, 6.108], [3.66, 6.227, 14.501], [3.646, 0.506, 23.817], [10.266, 7.503, 22.354], [6.132, 2.254, 22.054], [8.716, 5.818, 19.662], [6.13, 5.753, 22.061], [4.784, 7.527, 20.167], [7.628, 4.098, 19.881], [10.176, 5.753, 18.213], [2.197, 5.657, 18.08], [9.179, 2.75, 14.046], [0.881, 9.252, 22.061], [2.255, 7.456, 20.039], [0.878, 5.754, 22.067], [1.001, 7.416, 18.475], [6.287, 2.779, 12.953], [2.353, 2.254, 23.446], [5.929, 0.562, 18.42], [8.895, 4.003, 23.822], [8.855, 2.259, 21.858], [5.914, 0.305, 16.422], [9.692, 0.506, 20.19], [3.608, 2.261, 21.862], [2.258, 2.737, 17.895], [10.266, 4.004, 22.351], [3.39, 2.272, 19.667], [10.081, 4.094, 20.253], [8.92, 2.374, 19.751], [0.893, 4.092, 18.667], [6.131, 9.253, 22.058], [7.618, 7.558, 19.899], [7.488, 9.646, 18.374], [3.607, 9.252, 21.865], [3.644, 4.003, 23.82], [8.853, 5.753, 21.865], [2.352, 5.752, 23.45], [3.345, 9.226, 19.671], [6.195, 7.91, 16.503], [8.985, 9.17, 19.67], [2.352, 9.252, 23.449], [6.128, 7.52, 18.53], [8.895, 0.506, 23.812], [8.893, 7.504, 23.824], [7.601, 9.252, 23.446], [2.307, 0.497, 19.415], [10.269, 0.504, 22.345], [6.453, 4.002, 23.872], [3.603, 5.753, 21.864], [7.603, 2.254, 23.442], [3.643, 7.503, 23.819], [5.019, 0.504, 22.347], [6.456, 0.505, 23.872], [1.203, 4.002, 23.878], [6.179, 3.942, 18.496], [7.601, 5.752, 23.449], [4.989, 5.736, 18.318], [3.511, 5.726, 19.739], [1.206, 0.505, 23.872], [1.203, 7.506, 23.881], [6.453, 7.504, 23.874], [2.638, 0.031, 15.961], [4.816, 2.311, 18.199], [10.212, 2.46, 18.248], [5.015, 4.003, 22.346], [8.855, 9.25, 21.863], [4.801, 3.975, 20.176], [3.906, 2.428, 14.735], [0.881, 2.255, 22.058], [5.016, 7.501, 22.348], [7.327, 1.943, 18.675], [4.141, 9.27, 16.136], [10.132, 7.478, 20.167], [4.794, 0.498, 20.178], [8.634, 8.456, 14.549], [9.59, 0.753, 15.949], [6.547, 5.821, 15.909], [0.271, 0.799, 13.541], [2.438, 8.694, 17.821], [0.37, 8.086, 11.611], [9.074, 4.806, 12.984], [7.971, 9.769, 16.018], [2.843, 3.827, 15.888], [6.562, 3.728, 16.508], [8.872, 0.795, 12.388], [2.277, 4.008, 20.117], [3.552, 7.726, 15.128], [7.404, 5.866, 18.004], [4.621, 6.252, 13.138], [4.81, 9.255, 18.224], [10.246, 9.068, 18.08], [6.001, 2.185, 15.012], [1.071, 0.68, 17.438], [2.624, 0.899, 13.873]]}, "structure_after_r2SCAN": {"cell_angstrom": [10.5, 10.5, 29.0], "elements": "Si Si O O Si O O Si O Si Si Si O O O O Si Si O O O O Si O O O O O Si O Si O O O O O Si O Si O Si O O O O O O O O O Si O Si Si Si Si O Si O O O O O Si Si O O O O O O Si O Hf O Hf O O O O O O O O O Hf O Hf Hf O O O O O O Hf Hf O Hf Hf O O O O O O Hf Hf O Hf Hf Hf O O Hf O Hf O O Hf O Hf O O Hf Hf O Hf O O O O O O Hf O O O O Hf O Hf O O O O Lu O O O Y Lu Y O Y O O O O O O Y Y Y", "tags": "01100001000110100010110101011010010101101011100000010111000111101101010122212111112121121221121211112112222111212221222222221211222111221122111111111111111111111111", "positions_angstrom": [[4.136, 7.156, 6.318], [6.134, 10.311, 13.236], [7.71, 2.138, 10.851], [8.192, 3.64, 8.636], [0.783, 10.255, 5.97], [3.46, 0.611, 9.002], [5.888, 6.121, 8.536], [3.984, 6.45, 11.62], [10.328, 5.417, 7.915], [1.398, 2.364, 6.463], [1.23, 7.497, 5.889], [7.924, 7.92, 13.323], [7.419, 0.605, 13.955], [1.045, 3.868, 6.039], [2.661, 2.808, 10.077], [9.166, 0.664, 8.835], [3.33, 0.616, 7.394], [4.938, 7.411, 8.933], [4.878, 5.414, 15.38], [4.761, 0.127, 6.855], [2.502, 5.781, 14.63], [7.731, 6.482, 14.106], [5.347, 4.935, 7.514], [3.107, 0.788, 11.743], [4.253, 4.158, 8.424], [6.552, 8.766, 13.028], [7.31, 9.97, 7.071], [1.204, 6.325, 9.912], [9.383, 8.274, 10.874], [4.71, 5.647, 6.199], [8.573, 3.375, 10.15], [0.608, 2.029, 7.844], [0.932, 1.259, 5.334], [1.082, 0.65, 10.07], [3.703, 7.352, 7.877], [3.84, 4.976, 10.979], [5.804, 9.42, 7.139], [5.25, 2.861, 10.477], [10.447, 1.988, 14.728], [8.168, 1.87, 6.689], [10.507, 1.476, 9.216], [9.794, 10.191, 6.566], [4.832, 10.366, 14.191], [5.903, 0.717, 11.915], [2.568, 7.074, 12.007], [0.265, 6.257, 5.446], [1.03, 7.616, 7.518], [5.348, 8.243, 6.071], [2.071, 10.156, 6.988], [5.714, 8.797, 8.643], [7.937, 3.423, 7.063], [10.036, 2.625, 10.288], [8.584, 0.428, 7.313], [2.638, 1.171, 10.291], [3.981, 3.735, 9.967], [1.092, 6.718, 11.51], [6.418, 3.913, 6.886], [10.377, 4.962, 6.352], [2.784, 7.264, 5.461], [4.655, 7.399, 10.506], [8.841, 9.754, 11.083], [8.419, 4.659, 11.017], [1.328, 2.612, 15.339], [0.256, 6.779, 8.683], [6.239, 2.287, 11.591], [8.456, 7.34, 11.884], [2.973, 2.084, 6.765], [9.522, 7.644, 9.357], [0.846, 8.879, 5.119], [0.368, 5.614, 12.395], [8.918, 4.305, 6.108], [3.939, 6.466, 14.505], [4.169, 0.965, 23.698], [10.789, 7.962, 22.234], [6.655, 2.713, 21.934], [9.216, 6.268, 19.553], [6.653, 6.212, 21.941], [5.305, 7.96, 20.06], [8.143, 4.547, 19.785], [10.668, 6.204, 18.114], [2.693, 6.098, 18.021], [9.331, 2.946, 14.025], [1.404, 9.711, 21.942], [2.751, 7.901, 19.973], [1.402, 6.213, 21.947], [1.501, 7.835, 18.397], [6.518, 3.172, 12.894], [2.876, 2.713, 23.326], [6.393, 1.0, 18.298], [9.418, 4.461, 23.703], [9.378, 2.718, 21.738], [6.274, 0.743, 16.327], [10.211, 0.969, 20.051], [4.131, 2.72, 21.742], [2.686, 3.131, 17.786], [10.789, 4.463, 22.231], [3.859, 2.688, 19.54], [10.595, 4.543, 20.145], [9.406, 2.833, 19.637], [1.39, 4.545, 18.569], [6.654, 9.712, 21.939], [8.144, 8.014, 19.839], [7.941, 10.056, 18.301], [4.13, 9.711, 21.745], [4.167, 4.462, 23.7], [9.376, 6.212, 21.746], [2.875, 6.211, 23.331], [3.836, 9.659, 19.593], [6.712, 8.379, 16.43], [9.499, 9.628, 19.554], [2.875, 9.711, 23.329], [6.673, 8.013, 18.474], [9.418, 0.965, 23.693], [9.416, 7.962, 23.704], [8.124, 9.711, 23.327], [2.792, 0.907, 19.302], [10.792, 0.963, 22.226], [6.976, 4.461, 23.752], [4.126, 6.212, 21.744], [8.126, 2.713, 23.323], [4.166, 7.962, 23.699], [5.542, 0.963, 22.228], [6.979, 0.964, 23.752], [1.726, 4.461, 23.758], [6.68, 4.357, 18.419], [8.124, 6.211, 23.329], [5.485, 6.205, 18.145], [4.032, 6.172, 19.607], [1.729, 0.964, 23.752], [1.726, 7.964, 23.762], [6.976, 7.963, 23.755], [2.886, 0.32, 15.935], [5.277, 2.755, 18.083], [10.635, 2.968, 18.102], [5.538, 4.462, 22.227], [9.378, 9.709, 21.744], [5.31, 4.442, 20.054], [4.174, 2.641, 14.596], [1.404, 2.714, 21.939], [5.539, 7.96, 22.228], [7.774, 2.377, 18.644], [4.428, 9.596, 16.155], [10.639, 7.93, 20.066], [5.282, 0.954, 20.07], [8.883, 8.852, 14.218], [9.857, 1.014, 15.922], [6.728, 6.229, 15.933], [0.483, 1.031, 13.493], [3.01, 9.014, 17.733], [0.353, 8.169, 11.538], [8.991, 4.961, 12.972], [8.197, 10.058, 15.811], [3.073, 4.029, 15.705], [7.04, 4.145, 16.438], [9.162, 0.89, 12.275], [2.788, 4.434, 20.002], [4.068, 7.918, 15.228], [7.888, 6.328, 17.943], [4.725, 6.46, 13.056], [5.298, 9.693, 18.158], [10.8, 9.521, 18.021], [6.292, 2.618, 14.954], [1.368, 1.11, 17.358], [2.838, 1.09, 13.826]]}, "run_times": ["melt and quench of 2 cells with the learned potential PET-MAD, 64 runs (164 atoms): 2,551 to 5,134 s each on 4 vCPUs (AMD EPYC, Intel Xeon).", "r²SCAN relaxation, 128 runs (164 atoms): 140 to 786 s each on 16 vCPUs (AMD EPYC, Intel Xeon).", "HSE06 single point, 4 runs (164 atoms): 558 to 772 s each on 16 vCPUs (AMD EPYC)."]}